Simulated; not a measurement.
{"material": "Nb", "structure_type": "bcc", "space_group": "Im-3m (229)", "method": "Plane-wave PAW DFT, on a perfect, fully ordered crystal. r²SCAN, PBEsol and RPBE each relaxed it at 0 K within its space group, and searched its primitive cell for a lower electronic or magnetic state. Each keeps its own lattice. The main method is r²SCAN, whose lattice and moments any further method takes, with no such search. Spin–orbit coupling is left out unless it's named. The linearised Boltzmann equation was solved with harmonic phonons and their couplings from density-functional perturbation theory. It leaves out thermal expansion, anharmonicity, defects, and scattering by other electrons or by spins. A mean resistivity is that of the mean conductivity. A mean free path is the Fermi surface's ρλ over the resistivity, unless it's weighted by the current.", "lab_check": "This method passed its lab check on elemental metals. At room temperature the main method differed from the measured phonon-limited resistivities of 7 nonmagnetic cubic metals by 8% on average (6 too low), and gave no value for one hexagonal one. In the one magnet, whose scattering by spins it leaves out, it was 55% too low. It differed from less certain values for Ru by 13% on average (all too low).", "conventional_cell_by_method": {"r²SCAN": {"a_A": 3.3034}, "PBEsol": {"a_A": 3.272}, "RPBE": {"a_A": 3.3295}}, "primitive_cell_in_r²SCAN": {"vectors_A": [[-1.6517, 1.6517, 1.6517], [1.6517, -1.6517, 1.6517], [1.6517, 1.6517, -1.6517]], "fractional_sites": [["Nb", 0.0, 0.0, 0.0]]}, "doubts": ["Some of these results are doubtful; see the notes after them."], "by_method": {"r²SCAN": {"resistivity_uohm_cm": {"295 K": 19.6, "373 K": 24.9, "673 K": 44.2}, "at_295_K": {"mean_free_path_nm": 2.02, "current_weighted_mean_free_path_nm": 2.37}, "on_the_0_K_Fermi_surface": {"electron_phonon_coupling": 1.67, "transport_coupling": 1.49, "log_mean_phonon_meV": 10.3, "squared_plasma_energy_eV2": 85.9}}, "PBEsol": {"resistivity_uohm_cm": {"295 K": 15.8, "373 K": 20.2, "673 K": 36.4}, "at_295_K": {"mean_free_path_nm": 2.42, "current_weighted_mean_free_path_nm": 2.82}, "on_the_0_K_Fermi_surface": {"electron_phonon_coupling": 1.37, "transport_coupling": 1.25, "log_mean_phonon_meV": 12.1, "squared_plasma_energy_eV2": 88.7}}, "RPBE": {"resistivity_uohm_cm": {"295 K": 17.6, "373 K": 22.6, "673 K": 40.5}, "at_295_K": {"mean_free_path_nm": 2.27, "current_weighted_mean_free_path_nm": 2.64}, "on_the_0_K_Fermi_surface": {"electron_phonon_coupling": 1.35, "transport_coupling": 1.24, "log_mean_phonon_meV": 12.3, "squared_plasma_energy_eV2": 79.5}}, "r²SCAN with spin–orbit coupling": {"resistivity_uohm_cm": {"295 K": 19.5, "373 K": 24.9, "673 K": 44.1}, "at_295_K": {"mean_free_path_nm": 2.03, "current_weighted_mean_free_path_nm": 2.38}, "on_the_0_K_Fermi_surface": {"electron_phonon_coupling": 1.65, "transport_coupling": 1.49, "log_mean_phonon_meV": 10.5, "squared_plasma_energy_eV2": 85.6}}}, "mean_resistivity_at_295_K": {"range_across_methods_as_percent_of_their_mean": 21.0, "over_copper's_in_the_same_functional": {"r²SCAN": 11.8, "PBEsol": 9.75, "RPBE": 9.46, "r²SCAN with spin–orbit coupling": 11.8}}, "convergence_in_r²SCAN_at_295_K": {"meshes": {"electrons": [24, 24, 24], "phonons": [6, 6, 6], "scattering": [24, 24, 24]}, "compared_with": {"electrons": [36, 36, 36], "phonons": [9, 9, 9], "scattering": [34, 34, 34]}, "largest_change_of_the_resistivity_along_an_axis_percent": -0.3}, "notes_on_the_results": {"doubts": ["In r²SCAN, RPBE and r²SCAN with spin–orbit coupling the program warned that its phonons hadn't converged with their meshes.", "By 673 K its mean free path is as short as 0.9 nm, or a few atomic spacings, where the Boltzmann equation is unreliable."]}, "run_times": ["r²SCAN relaxation of the crystal, with a search for lower electronic states, in the DFT code (1 atoms): 15 s on 16 vCPUs (AMD EPYC).", "PBEsol relaxation of the crystal, with a search for lower electronic states, in the DFT code (1 atoms): 13 s on 32 vCPUs (AMD EPYC).", "RPBE relaxation of the crystal, with a search for lower electronic states, in the DFT code (1 atoms): 9 s on 32 vCPUs (AMD EPYC).", "r²SCAN phonons and phonon-limited resistivity, in the DFT code, 3 runs (1 atoms): 102 to 248 s each on 32 vCPUs (AMD EPYC).", "PBEsol phonons and phonon-limited resistivity, in the DFT code, 2 runs (1 atoms): 74 to 79 s each on 32 vCPUs (AMD EPYC).", "RPBE phonons and phonon-limited resistivity, in the DFT code, 2 runs (1 atoms): 60 to 89 s each on 32 vCPUs (AMD EPYC).", "r²SCAN with spin–orbit coupling phonons and phonon-limited resistivity, in the DFT code, 2 runs (1 atoms): 203 to 215 s each on 32 vCPUs (AMD EPYC)."]}